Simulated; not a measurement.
{"material": "amorphous Si₅Te₄₉Se₄₆", "nominal_atomic_percent": {"Se": 46.0, "Si": 5.0, "Te": 49.0}, "how_its_cells_were_made": "A learned potential (a NEP) cooled 6 melts of about 100 atoms (starting temperature 1200 K) at 0.7 K/ps, under 0.3 GPa, and another, PET-MAD, annealed them. VASP, in r²SCAN+rVV10 without spin, then relaxed each glass's atoms and volume at 0 K. The melts were cooled under a load, which was chosen to bring six trial glasses near their measured densities. So fast a quench leaves more disorder than a real glass has, and the composition may really crystallise or unmix.", "cell": "Number 6 of 6. One cell's values scatter about the glass's.", "atoms_in_the_cell": {"Se": 46, "Si": 5, "Te": 49}, "structure": {"method": "A learned potential's quench, last relaxed in r²SCAN+rVV10 by our DFT code.", "cubic_cell_side_angstrom": 14.975, "positions_angstrom": {"Se": [[10.83, 13.16, 13.18], [2.77, 6.41, 11.25], [5.84, 7.94, 9.01], [3.09, 12.35, 9.52], [1.99, 0.53, 8.62], [9.01, 10.68, 7.68], [13.51, 0.17, 4.34], [14.86, 12.99, 7.15], [13.28, 7.61, 4.36], [8.24, 4.56, 8.88], [3.96, 2.89, 10.77], [9.11, 6.99, 6.63], [12.84, 10.52, 0.34], [12.43, 4.01, 8.92], [12.89, 3.81, 14.28], [9.08, 10.46, 14.66], [12.12, 10.06, 11.28], [2.6, 9.05, 1.28], [8.88, 10.21, 10.04], [11.02, 7.61, 1.27], [12.14, 14.13, 1.29], [2.82, 11.1, 5.45], [13.18, 0.86, 12.16], [14.97, 9.26, 7.2], [8.04, 2.83, 10.47], [7.16, 6.15, 12.36], [5.68, 11.06, 1.46], [14.57, 13.01, 13.45], [11.29, 12.83, 5.98], [11.25, 3.18, 7.02], [4.63, 9.21, 2.42], [5.38, 3.49, 2.78], [6.54, 12.55, 12.54], [8.26, 13.77, 0.73], [14.31, 5.37, 8.24], [3.14, 10.79, 11.31], [12.0, 3.94, 3.29], [10.32, 1.81, 14.74], [6.17, 13.89, 8.92], [10.7, 10.96, 3.13], [8.61, 6.53, 14.22], [1.68, 13.03, 1.87], [14.29, 9.51, 11.92], [14.56, 7.59, 10.5], [14.34, 11.35, 4.12], [1.13, 3.86, 8.06]], "Si": [[12.59, 12.68, 14.57], [13.43, 13.08, 5.32], [10.8, 9.88, 1.12], [10.29, 14.53, 14.97], [0.65, 11.1, 6.04]], "Te": [[2.99, 3.8, 14.67], [6.38, 10.02, 10.42], [10.68, 8.45, 12.72], [9.87, 7.24, 4.11], [1.41, 4.3, 4.65], [10.38, 1.91, 10.82], [6.15, 5.87, 5.84], [7.84, 2.3, 13.99], [8.39, 10.52, 4.14], [1.15, 1.39, 14.53], [3.72, 14.49, 1.22], [5.01, 12.88, 3.25], [4.05, 14.39, 6.03], [12.78, 5.19, 5.33], [11.47, 10.16, 7.35], [2.29, 14.44, 10.93], [7.5, 13.01, 4.7], [14.65, 1.65, 8.83], [4.66, 2.2, 13.13], [7.49, 8.54, 0.38], [11.27, 7.36, 7.92], [0.42, 2.14, 11.84], [7.09, 1.02, 1.34], [4.82, 5.32, 10.18], [1.8, 8.09, 9.35], [2.18, 2.01, 3.22], [10.32, 14.62, 9.09], [13.73, 7.01, 1.4], [13.43, 14.2, 10.18], [4.29, 9.53, 7.2], [1.36, 0.1, 5.06], [0.82, 7.84, 4.81], [3.08, 8.01, 13.76], [11.7, 0.6, 6.58], [11.45, 5.97, 11.75], [9.41, 4.7, 3.21], [3.67, 7.02, 6.12], [6.59, 2.23, 4.64], [8.97, 6.62, 10.37], [6.66, 14.74, 11.28], [4.05, 12.21, 13.25], [4.84, 6.11, 14.59], [14.29, 2.82, 1.15], [1.15, 11.5, 14.86], [14.04, 6.06, 13.73], [6.48, 5.85, 3.12], [1.58, 6.11, 2.52], [7.97, 0.21, 7.63], [4.71, 2.04, 6.6]]}}, "density": {"method": "The volume that VASP's r²SCAN+rVV10 gave after the learned potential's quench.", "known_error": "It was about 4% under the measured density in 32 chalcogenide glasses and films.", "g_per_cm3": 4.96}, "thermal_conductivity": {"method": "Calculated by the harmonic theory of Allen and Feldman, in r²SCAN+rVV10 without spin, by our plane-wave PAW DFT code. That relaxed the cell's atoms again at its volume, to 0.003 eV/Å, and found its force constants by perturbation theory, at 300 eV and Γ. They were interpolated to 4×4×4 wavevectors. The long-ranged forces of the Born charges are left out in this cell, where the filled and empty levels at that k-point, which may be a defect's, lie within 0.5 eV, and the levels there are smeared by 0.05 eV. A mode's diffusivity sums its couplings to the others by the heat flux, and we gave that sum's delta function a Gaussian's standard deviation of 0.3 meV, which is four spacings of the lower half of the modes. The modes have Bose–Einstein statistics, and the structure is frozen at every temperature. Anharmonicity, the long free paths of sound waves, any electrons' heat and a film's interfaces are left out.", "known_error": "It usually reads low, and it failed its check on changes. For about 35 chalcogenide glasses and films at room temperature, it gave a median of about 0.75 of the measured value, and 0.6 to 1.15 for eight in ten. Most bulk selenides read about 0.7, as did Ge₂Sb₂Te₅, the best-measured film, while one laboratory's films and two Te-rich glasses mostly read high. It followed the changes among bulk Ge–Ga–Se glasses, but among like tellurides it did worse than assuming none. Other temperatures are unchecked, and many such glasses soften or crystallise below 600 K.", "cautions": ["Some of these results are doubtful; see the notes after them."], "at_300_k_w_per_m_k": 0.137, "along_x_y_and_z_at_300_k_w_per_m_k": [0.149, 0.137, 0.125], "by_temperature_w_per_m_k": {"100 K": 0.13, "150 K": 0.134, "200 K": 0.136, "250 K": 0.137, "300 K": 0.137, "400 K": 0.138, "500 K": 0.138, "600 K": 0.138}, "notes_on_the_results": {"cautions": ["In this cell, some interpolated modes away from Γ are imaginary, and are left out."]}}, "run_times": ["r²SCAN+rVV10 relaxation, perturbation theory and Allen–Feldman sums in our DFT code (100 atoms): 3,395 s on 16 vCPUs (AMD EPYC)."]}